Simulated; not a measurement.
{"formula": "LaAgOS", "space_group": "P4/nmm", "property": "point defect", "of": {"defect": "Mg on La's site"}, "method": {"name": "HSE06 supercell at one k-point, with the atoms held where r²SCAN left them after a search in PBEsol, and corrected for its size", "program": "VASP 6.6.1, with our DFT code for the band gap and the permittivities, and pydefect 0.10.1 for the correction"}, "notes": ["Charges from +1 to −1 were calculated, in a supercell of 64 atoms whose images lie 11.5 Å apart. There, at one mean-value k-point, away from Γ, VASP relaxed eight defect structures with PBEsol, and then, with r²SCAN, the best at each charge that the defect held. A relaxation stops, often at its first step in the second functional, once it is predicted to gain under 4 meV more in the first or 8 meV in the second, and that gain is counted. One that runs out of steps may have up to 50 meV left. The size correction (after Kumagai and Oba) uses a static permittivity of 16 to 32 by axis.", "Only the nearest neighbours are listed, so longer bonds may be left out.", "A shallow level's depth isn't the hybrid's own, since the model takes its mass and permittivity from the study in r²SCAN.", "The remaining notes are on the crystal's structure and ground state.", "r²SCAN puts Cu's and Ag's filled d levels too high, so such a compound's gap is typically 0.6 to 1.1 eV too narrow, and can close."], "caution": "Some of these results are doubtful; see the notes after them.", "values": {"host_band_gap_eV": 2.38, "stable_charges": [0, -1], "transition_levels": [{"charges": "0/-1", "above_valence_band_eV": 0.02, "below_conduction_band_eV": 2.35, "kind": "shallow acceptor"}]}, "structure": {"origin_choice": 2, "cell": {"a": 4.069, "c": 9.1}, "sites": [["Ag", "2a", 0.75, 0.25, 0], ["La", "2c", 0.25, 0.25, 0.3646], ["O", "2b", 0.75, 0.25, 0.5], ["S", "2c", 0.25, 0.25, 0.8081]], "relaxed_in": "r²SCAN", "starting_structure": "a measured one from the Crystallography Open Database"}, "ground_state": {"method": "r²SCAN", "program": "our DFT code", "energy_above_hull_meV_per_atom": 0, "magnetic_order": "none"}, "notes_on_the_results": {"notes": ["The perfect crystal gains by a distortion that a defect or a carrier set off in another calculation, so it is probably unstable at 0 K, and these numbers are for the undistorted form.", "VASP then ran HSE06 on two of the defect's structures and on the perfect cell, with the atoms held. Those are the states that were stable in r²SCAN or might become so, and the hybrid hasn't tested any other charge. The valence-band top is the perfect cell's highest level, moved by r²SCAN's step from its k-point to the true top, and the gap of 2.4 eV is HSE06's by our DFT code.", "As the Fermi level rises through the gap, the defect's charge goes from 0 to −1. (0/−1) is shallow: no deeper state of its hole was found, and a hydrogen-like model with a calculated band mass of 0.96 free-electron masses binds it by roughly 0.021 eV. No positive state was found to be stable in the gap.", "Counting from the valence-band top, the study from r²SCAN's energies, in the same gap, has (0/−1) shallow, about 0.021 eV from the valence-band top by a hydrogen-like model.", "At a charge of −1, it has 4 O at 2.03 Å, where La had 4 O at 2.38 Å and 4 S at 3.28 Å (of which 4 S are now 3.85 Å away), and lies 0.9 Å off the site.", "In HSE06 some of the charge is in a band at a charge of 0, so that state is left out.", "These further numbers aren't settled. A state at a charge of 0 isn't counted, since some of the charge is in a band. If it is counted, then by HSE06's own states, at 0 and −1, (0/−1) lies 0.14 eV above the valence-band top. The energy of so spread a hole depends on the cell. At its one k-point, the perfect crystal's highest filled level lies 0.13 eV below the valence-band top, and the hole gains up to 0.11 eV by exchange with itself."], "on_the_method": {"known_error": "Only two deep acceptors' levels were checked, which were 0.06 and 0.13 eV deeper than measured."}}, "run_times": {"this_property": ["Our DFT code, r²SCAN single point (8 atoms, 64 k-points): 6 s on 4 vCPUs (AMD EPYC).", "Our DFT code, HSE06 single point (8 atoms, 64 k-points): 19 s on 16 vCPUs (AMD EPYC).", "Our DFT code, r²SCAN single point with band energies (8 atoms, 128 k-points, bands at 4 k-points): 9 s on 4 vCPUs (AMD EPYC).", "Our DFT code, r²SCAN DFPT Γ-point phonons, permittivity and Born charges with their ground state (8 atoms, 100 k-points, further k-points of its own for the field's response): 22 s on 16 vCPUs (AMD EPYC).", "pydefect, finite-size charge corrections, 9 runs: 2 to 3 s each on 4 vCPUs, summing to 20 s.", "Its runs, timed or not, include those on the perfect crystal, and the semilocal search for the defect's structures."]}}